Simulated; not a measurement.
{"formula": "Ba6AuP", "space_group": "P-31c", "property": "relaxed structure and formation energy", "method": {"name": "r²SCAN", "program": "dft", "known_error": "On alloys and other crystals with few anions or none in our tests, it missed measured formation enthalpies by 0.05 eV per atom and volumes by 1.5% on average. Its competing phases and elements may have used any of our builds. Put on one zero, their energies agreed within 0.13 meV per atom in nine of ten, but about one magnetic run in fifty ended in another state."}, "notes": ["A learned potential took the relaxation's first steps, and DFT finished it. No distortion of lower symmetry was looked for, except any that an order of spins or orbitals brings, so the crystal may be unstable against one.", "The values with spin–orbit coupling rest on a further run, with no atom moved and the spins started along c. All the others leave it out.", "The hull is built from a list of measured and predicted phases of these elements, in the same method. Most of those were relaxed by a learned potential and then loosely by DFT, which in a few left the potential's cell as it was.", "In our tests the cohesive energies of 22 transition metals missed by 0.4 eV per atom on average, and a compound carries its elements' errors in proportion.", "The states at the Fermi level are averaged over about 0.1 eV.", "The formation energy is relative to bcc Ba, fcc Au and black P (measured enthalpies usually start from red P or else from white P, which lies higher).", "Our list of phases has no other structure of this formula, so none was compared.", "r²SCAN can give a metal moments that are too large, or that the real one lacks, and can choose the wrong order."], "caution": "Some of these results are doubtful; see the notes after them.", "structure": {"cell": {"a": 8.005, "c": 15.366}, "sites": [["Ba", "12i", 0.0046, 0.3229, 0.1237], ["Au", "2c", "1/3", "2/3", 0.25], ["P", "2b", 0, 0, 0]], "relaxed_in": "r²SCAN", "before_relaxation": {"source": "a calculated one from the Alexandria database", "space_group": "P-31c", "cell": {"a": 8.013, "c": 15.313}, "sites": [["Ba", "12i", 0.0028, 0.3243, 0.1223], ["Au", "2c", "1/3", "2/3", 0.25], ["P", "2b", 0, 0, 0]]}}, "values": {"formation_energy_eV_per_atom": -0.573, "energy_above_hull_meV_per_atom": 34, "cohesive_energy_eV_per_atom": 2.95, "band_gap_eV": 0.0, "states_at_fermi_level_per_eV_per_atom": 0.4, "unenhanced_sommerfeld_coefficient_mJ_per_K2_per_mol_of_atoms": 0.94, "density_g_per_cm3": 4.1, "volume_Å3_per_atom": 53.29, "magnetic_order": "ferromagnetic", "kind_of_order_is_decided_in_this_method": false, "net_moment_μB_per_formula_unit": 0.09, "formation_energy_with_spin_orbit_eV_per_atom": -0.572, "band_gap_with_spin_orbit_eV": 0.0, "states_at_fermi_level_with_spin_orbit_per_eV_per_atom": 0.44, "dimensions_of_bonding": 3, "is_polar": false, "nearest_neighbours_Å": {"Ba–P": 3.19, "Ba–Au": 3.32}, "neighbours": {"Ba": "1 P at 3.19 Å and 1 Au at 3.32 Å (P–Ba–Au 135°)", "Au": "6 Ba at 3.32 Å [octahedron]", "P": "6 Ba at 3.19 Å [PBa₆ octahedron]"}, "energy_above_that_mixture_meV_per_atom": 34}, "notes_on_the_results": {"notes": ["The magnetic order is undecided, since no order with opposed spins was tried."]}, "run_times": {"relaxation_and_ground_state": ["The learned potential PET-MAD, first guess at the structure, which DFT may not use (16 atoms): 12 s on 4 vCPUs (AMD EPYC).", "r²SCAN single point, 2 runs (16 atoms): 14 s (48 k-points, light settings) and 31 s (12 k-points, spin-polarised) on 4 vCPUs (AMD EPYC).", "r²SCAN single point, 2 runs (16 atoms, 48 k-points, spin-polarised, light settings): 13 to 15 s each on 16 vCPUs (AMD EPYC).", "r²SCAN relaxation, 4 runs (16 atoms): from 22 s (75 k-points, 6 steps) to 60 s (75 k-points, spin-polarised, 5 steps) on 16 vCPUs (AMD EPYC), summing to 2.7 min.", "r²SCAN single point with band energies (16 atoms, 144 k-points, bands at 51 k-points, spin-polarised): 1.8 min on 16 vCPUs (AMD EPYC).", "r²SCAN single point with density of states (16 atoms, 32 k-points, 256-point k-mesh for the density of states, spin-polarised): 31 s on 16 vCPUs (AMD EPYC).", "r²SCAN+SOC single point with density of states (16 atoms, 32 k-points, 256-point k-mesh for the density of states): 1.8 min on 16 vCPUs (AMD EPYC).", "Together these used 2.0 vCPU-hours."]}}